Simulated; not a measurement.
{"formula": "BaSm2S4", "space_group": "Pnma", "property": "band gap", "method": {"name": "HSE06, without phonons or spin–orbit coupling", "program": "our DFT code", "known_error": "In our tests on six semiconductors with 4f electrons in the core, HSE06's gap was narrower than the measured one, mostly an edge of absorption, by 0.35 eV on average and by up to 0.6."}, "notes": ["Real 4f levels can lie within the gap, and absorb light below it.", "The remaining notes are on the crystal's structure and ground state.", "Sm is calculated as trivalent, with its 4f electrons held in the core, so their moment and levels are left out. Its PAW file is pslibrary's, regenerated with an added f projector that was set by agreement with VASP.", "Sm's empty 4f level may really lie below the conduction band, and narrow the gap."], "structure": {"cell": {"a": 12.246, "b": 4.12, "c": 14.716}, "sites": [["Ba", "4c", 0.2463, 0.25, 0.1596], ["Sm", "4c", 0.0766, 0.25, 0.3932], ["Sm", "4c", 0.0757, 0.25, 0.8961], ["S", "4c", 0.0778, 0.25, 0.5803], ["S", "4c", 0.2886, 0.25, 0.8278], ["S", "4c", 0.369, 0.25, 0.5211], ["S", "4c", 0.4835, 0.25, 0.2822]], "relaxed_in": "r²SCAN+rVV10", "starting_structure": "a measured one from the Crystallography Open Database"}, "values": {"band_gap_eV": 2.55, "gap_type": "direct", "valence_top_at": "Γ", "conduction_bottom_at": "Γ", "least_direct_gap_eV": 2.55}, "ground_state": {"method": "r²SCAN+rVV10", "program": "our DFT code", "energy_above_hull_meV_per_atom": 0, "band_gap_eV": 2.01, "magnetic_order_without_4f_moments": "none"}, "run_times": {"this_property": ["Our DFT code, HSE06 single point with band energies (28 atoms, 12 k-points, bands at 2 k-points): 3.2 min on 32 vCPUs (AMD EPYC)."]}}